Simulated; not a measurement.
{"formula": "Na3YSc2S6", "space_group": "C2/m", "property": "band gap", "method": {"name": "HSE06, without phonons or spin–orbit coupling, but for the values that name the coupling", "program": "dft", "known_error": "In our tests on 150 semiconductors to which it gave 1 to 4 eV, HSE06 missed the measured gap by 0.3 eV on average, and was up to about 1 eV too narrow in ionic ones."}, "notes": ["HSE06's band edges were sought on its k-mesh, at points where the ground state's bands lie at or near their edges, and where its own levels pointed to a narrower gap. So a place that symmetry doesn't fix is usually taken from those bands, and is only rough.", "Coordinates of k are in the reciprocal axes of the conventional cell."], "values": {"band_gap_eV": 2.9, "gap_type": "indirect", "valence_top_at": "Γ", "conduction_bottom_at": "zone-boundary point k = (0, 1, 0)", "least_direct_gap_eV": 3.39, "least_direct_gap_at": "near k = (0, 0.81, 0)", "band_gap_with_spin_orbit_eV": 2.87}, "structure": {"cell": {"a": 6.64, "b": 11.504, "c": 6.951, "beta": 108.61}, "sites": [["Na", "2a", 0, 0, 0], ["Na", "4g", 0, 0.3347, 0], ["Y", "2d", 0, 0.5, 0.5], ["Sc", "4h", 0, 0.167, 0.5], ["S", "4i", 0.2278, 0, 0.7212], ["S", "8j", 0.2467, 0.327, 0.7205]], "relaxed_in": "r²SCAN", "starting_structure": "a calculated one from the Alexandria database"}, "ground_state": {"method": "r²SCAN", "program": "dft", "energy_above_hull_meV_per_atom": 8, "band_gap_eV": 2.25, "magnetic_order": "none"}, "notes_on_the_results": {"notes": ["The gap with spin–orbit coupling is HSE06's, less the 0.03 eV that the coupling takes from the gap in r²SCAN on this structure."]}, "run_times": {"this_property": ["HSE06 single point with band energies (12 atoms, 36 k-points, bands at 4 k-points): 19 s on 16 vCPUs (Intel Xeon).", "r²SCAN+SOC single point with band energies (12 atoms, 36 k-points, with a search for the band edges over many further k-points): 13 s on 16 vCPUs (Intel Xeon).", "Together these used 8.5 vCPU-minutes.", "Of these, the runs added for a study of the band edges with spin–orbit coupling (methods run: r²SCAN+SOC) used 3.5 vCPU-minutes.", "A calculation may also rest on runs that weren't added for it."]}}